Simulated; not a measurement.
{"formula": "CsScMo2O8", "space_group": "P-3m1", "property": "point defect", "of": {"defect": "Sc on Mo's site"}, "method": {"name": "r²SCAN supercell at one k-point, searched from several starting structures in PBEsol, corrected for its size, and set against HSE06's band edges", "program": "VASP 6.6.1, with our DFT code for the band edges and the permittivity, and pydefect 0.10.1 for the correction"}, "notes": ["Charges from +3 to −3 were calculated, in a supercell of 48 atoms whose images lie 10.0 Å apart. There, at one mean-value k-point, away from Γ, VASP relaxed 27 defect structures with PBEsol, and then, with r²SCAN, the best at each charge that the defect held. A relaxation stops, often at its first step in the second functional, once it is predicted to gain under 4 meV more in the first or 8 meV in the second, and that gain is counted. One that runs out of steps may have up to 50 meV left. The size correction (after Kumagai and Oba) uses a static permittivity of 5.5 to 8.4 by axis.", "The remaining notes are on the crystal's structure and ground state.", "In a wide-gap oxide of Ti, V, Nb, Ta, Mo or W, the gap in r²SCAN is typically 0 to 15% below the measured edge of absorption, by our tests."], "caution": "Some of these results are doubtful; see the notes after them.", "values": {"stable_charges": null, "transition_levels": null, "formation_energy_with_fermi_level_at_valence_band_top_eV": null, "formation_energy_with_fermi_level_in_mid_gap_eV": null}, "structure": {"cell": {"a": 5.837, "c": 8.083}, "sites": [["Cs", "1a", 0, 0, 0], ["Sc", "1b", 0, 0, 0.5], ["Mo", "2d", "1/3", "2/3", 0.2777], ["O", "2d", "1/3", "2/3", 0.0646], ["O", "6i", 0.1662, 0.8338, 0.3464]], "relaxed_in": "r²SCAN", "starting_structure": "a calculated one from the Materials Cloud three-dimensional crystals database, as copied in the data set Massive Atomic Diversity"}, "ground_state": {"method": "r²SCAN", "program": "our DFT code", "energy_above_hull_meV_per_atom": 0, "magnetic_order": "none"}, "notes_on_the_results": {"notes": ["The band edges are HSE06's, by our DFT code, 5.2 eV apart. Aligned by the mean electrostatic potential, HSE06's valence-band top lies 0.69 eV below r²SCAN's, and its conduction-band bottom 0.39 eV above r²SCAN's, whose gap is 4.13 eV with the supercell's settings. Unless it is said below, a deep level stays put while those edges move, so its depth changes by that edge's shift.", "The defect's levels aren't settled, since at a charge of 0 the whole cell rearranged. Started from the same rearrangement, the perfect supercell gains nothing that matters in PBEsol, so the rearrangement is the defect's own, and reaches too far for this cell.", "The study goes on without counting those runs of the defect, so none of the numbers below is settled. As the Fermi level rises through the gap, the defect's charge goes from +2 to 0, then −1, then −2, then −3. (+2/0) lies 2.17 eV above the valence-band top and 3.03 eV below the conduction-band bottom. It takes more than one electron at once (negative U), and there the charge +1 lies 1.89 eV higher. (0/−1) lies 2.87 eV above the valence-band top and 2.33 eV below the conduction-band bottom. (−1/−2) lies 3.33 eV above the valence-band top and 1.87 eV below the conduction-band bottom. (−2/−3) lies 4.53 eV above the valence-band top and 0.67 eV below the conduction-band bottom.", "At a charge of −3, it has 4 O at 1.89 to 1.98 Å, where Mo had 4 O at 1.72 to 1.78 Å. At a charge of −2, with one unpaired electron and 92% of the atoms' spin on one O, it has 4 O at 1.93 to 2.08 Å, where Mo had 4 O at 1.72 to 1.78 Å. At a charge of −1, it has 4 O at 1.90 to 2.01 Å, where Mo had 4 O at 1.72 to 1.78 Å, and lies 0.5 Å off the site, and one O atom has moved 1.8 Å off its site, and two O have formed a bond of 1.50 Å. At a charge of 0, with one unpaired electron and 94% of the atoms' spin on two O, it has 4 O at 1.86 to 2.13 Å, where Mo had 4 O at 1.72 to 1.78 Å, and lies 0.6 Å off the site, and one O atom has moved 1.9 Å off its site, and two O have formed a bond of 1.34 Å. At a charge of +2, with one unpaired electron and 93% of the atoms' spin on three O, it has 3 O at 1.82 to 2.21 Å, where Mo had 4 O at 1.72 to 1.78 Å (of which 3 O are now 2.26 to 2.76 Å away), and lies 2.1 Å off the site, and one O atom has moved 2.6 Å off its site, and two O have formed a bond of 1.36 Å.", "Formation energy, not settled: 5.50 eV with the Fermi level in mid-gap (1.16 eV at the valence-band top and 0.62 eV at the conduction-band bottom), under the conditions of growth that favour the defect most, with chemical potentials, counted from the elements at 0 K, of −7.99 eV for Sc and −5.68 eV for Mo, in equilibrium with O₂ gas at 1000 K and 1 bar, solid Sc₂O₃ from the Materials Project and solid Cs₂MoO₄ from the Materials Project. Under the conditions that favour it least, it costs 2.65 eV more.", "At a charge of −1 the defect can capture a hole from the valence-band top, which frees 2.87 eV. Its luminescence isn't settled, since its levels aren't, so these numbers are only for information. The atoms then move, by 7.7 amu^½ Å in mass-weighted distance, and give 1.32 eV to phonons, so the emission peaks at 1.55 eV. Of that relaxation, 0.36 eV is the correction for the cell's size, mostly for the ions' polarisation beyond it. The motion and its forces are only those within the cell. By the forces that set off that motion, the phonons' mean energy is 62 meV, and so the Huang–Rhys factor is 21. That makes the band 0.67 eV wide at half its height in the cold, and 0.74 eV at 300 K. The two states' parabolas cross 0.46 eV up, which is the classical barrier to capture without light. Any error in HSE06's gap passes into these energies.", "At a charge of +3, +2, +1 and 0 at least one starting structure didn't settle, or rearranged the whole cell, and is left out. Where Sc has a partly filled d or f shell, its levels are less sure, since r²SCAN misplaces such a shell.", "These further numbers aren't settled. Another state at a charge of 0 isn't counted, since the whole cell rearranged. If it is counted, then by r²SCAN's own states, at +3, +2, +1, 0, −1, −2 and −3, (+2/0) lies 1.92 eV above the valence-band top, and (0/−2) lies 1.86 eV below the conduction-band bottom. The formation energy in mid-gap is then 5.01 eV, under the conditions of growth that favour the defect most.", "At a charge of +2 it has moved so far that it is really an interstitial beside a vacancy. This Sc has no valence electron left to give once the defect's charge is −3, so at −1 the further holes are on the host's atoms. Only the nearest neighbours are listed, so longer bonds may be left out."], "on_the_method": {"known_error": "This sort of defect wasn't checked systematically, but donors' levels deeper than 0.1 eV were 0.4 eV from measured ones on average, and anion vacancies' 0.6 eV; formation energies were 0.5 eV off for Schottky and Frenkel pairs, nearly all in halides, and a like calculation of neutral oxygen vacancies was 0.8 eV off."}}, "run_times": {"this_property": ["Our DFT code, r²SCAN single point (12 atoms, 48 k-points): 6 s on 4 vCPUs (AMD EPYC).", "Our DFT code, HSE06 single point (12 atoms, 36 k-points): 18 s on 16 vCPUs (AMD EPYC).", "Our DFT code, r²SCAN single point with band energies (12 atoms, 100 k-points, bands at 4 k-points): 7 s on 4 vCPUs (AMD EPYC).", "Our DFT code, r²SCAN DFPT Γ-point phonons, permittivity and Born charges with their ground state (12 atoms, 48 k-points, further k-points of its own for the field's response): 25 s on 16 vCPUs (AMD EPYC).", "pydefect, finite-size charge corrections, 31 runs: 2 to 3 s each on 4 vCPUs, summing to 79 s.", "Its runs, timed or not, include those on the perfect crystal, and any on an element, but not those behind its hull of competing phases."]}}